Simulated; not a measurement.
{"formula": "VSbO2Cl", "space_group": "P2_1/m", "property": "electric field gradients and quadrupole couplings", "method": {"name": "r²SCAN+U (U = 1 eV on V)", "program": "dft", "known_error": "In our tests on 74 crystals, none a known magnet or with a U, 83 quadrupole couplings lay typically 10% from the measured ones, but small ones can be far off, and in four salts with nearly degenerate d orbitals Fe's Mössbauer splittings were mostly 1.6 to 3 times too large."}, "notes": ["The gradients are for atoms at rest. Vzz is the tensor's principal value of largest size. A coupling is the size of eQVzz/h, for the isotope's tabulated quadrupole moment Q (Stone, IAEA, INDC(NDS)-0833, 2021). A site's number counts its element's sites in the structure's order.", "Spin–orbit coupling is left out, which can move the gradients at and beside Sb. In our tests it moved some heavy elements' by next to nothing, and Bi's in Bi₂Se₃ by over half.", "The gradients are those of the magnetic state, whose order, uneven filling of the orbitals or slight distortion can give a site a gradient or an asymmetry that the structure's symmetry forbids. Where it makes a site's atoms differ, the largest is given. An NQR line leaves out the hyperfine field of that order, which would split it.", "The remaining notes are on the crystal's structure and ground state.", "In our tests on oxides, the gap in r²SCAN with a U missed measured ones by 0.5 eV on average, and was about as often too wide as too narrow.", "r²SCAN+U can choose the wrong magnetic order, or give one to a crystal that really has none."], "caution": "Some of these results are doubtful; see the notes after them.", "values": {"sites": {"V": {"Vzz_1e21_V_per_m2": 4.65, "asymmetry": 0.49, "isotope": "51V", "quadrupole_coupling_size_MHz": 5.85, "highest_NQR_line_MHz": 1.22}, "Sb": {"Vzz_1e21_V_per_m2": -33.6, "asymmetry": 0.65, "isotope": "121Sb", "quadrupole_coupling_size_MHz": 441, "highest_NQR_line_MHz": 123}, "O1": {"Vzz_1e21_V_per_m2": 7.93, "asymmetry": 0.82, "isotope": "17O", "quadrupole_coupling_size_MHz": 4.91, "highest_NQR_line_MHz": 1.34}, "O2": {"Vzz_1e21_V_per_m2": -4.99, "asymmetry": 0.34, "isotope": "17O", "quadrupole_coupling_size_MHz": 3.09, "highest_NQR_line_MHz": 0.906}, "Cl": {"Vzz_1e21_V_per_m2": 9.2, "asymmetry": 0.03, "Vzz_axis": "along a (towards a neighbouring V)", "isotope": "35Cl", "quadrupole_coupling_size_MHz": 18.2, "highest_NQR_line_MHz": 9.09}}}, "structure": {"cell": {"a": 5.127, "b": 4.22, "c": 7.383, "beta": 94.45}, "sites": [["V", "2e", 0.0261, 0.25, 0.3741], ["Sb", "2e", 0.2241, 0.25, 0.9046], ["O", "2e", 0.0136, 0.25, 0.6652], ["O", "2e", 0.932, 0.25, 0.0842], ["Cl", "2e", 0.5043, 0.25, 0.3301]], "relaxed_in": "r²SCAN+U (U = 1 eV on V)", "starting_structure": "a calculated one from the Open Quantum Materials Database"}, "ground_state": {"method": "r²SCAN+U", "program": "dft", "energy_above_hull_meV_per_atom": 190, "magnetic_order": "antiferromagnetic"}, "notes_on_the_results": {"notes": ["By Löwdin's projections, Cl's p orbital along the axis of Vzz holds 1.77 electrons, and the two across it 1.89 each on average. These counts move charge from anions to cations, so they compare only between sites with like neighbours, and to about 0.03 electron. In our tests an imbalance of under 0.2 electron followed the gradient poorly.", "Where the asymmetry is near 1, Vzz's sign and axis say little."]}, "run_times": {"this_property": ["r²SCAN+U single point with electric field gradients (10 atoms, 240 k-points, spin-polarised): 37 s on 16 vCPUs (Intel Xeon).", "r²SCAN+U single point (10 atoms, 240 k-points, spin-polarised): 43 s on 16 vCPUs (Intel Xeon).", "Together these used 21 vCPU-minutes."]}}